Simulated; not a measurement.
{"formula": "Cs2AgBiBr6", "space_group": "Fm-3m", "property": "relaxed structure and ground state", "method": {"name": "MS2", "program": "VASP 6.6.1", "in_general": "The crystal is relaxed with density functional theory in VASP, a plane-wave PAW code, using MS2, a meta-GGA functional, with spin. DFT starts from a learned potential's guess (PET-MAD or PET-OMat) where that lies near the starting structure, and from the starting structure too where the guess goes far. A few collinear magnetic orders are tried wherever a moment survives, and the relaxation keeps the starting symmetry unless such an order lowers it. All this is at 0 K, for perfectly ordered crystals, without zero-point energy, spin–orbit coupling, a Hubbard U or long-range dispersion forces. VASP gives the energies, forces and stresses, and our own optimiser moves the atoms and the cell, with the stress corrected for the finite cutoff. In our tests, runs on one structure settled in states up to 0.17 eV per atom apart, and volumes were up to 8% too small.", "caveats": ["Spin–orbit coupling, which is left out, may narrow or close this gap. In our tests on 266 insulators with bismuth, pooled over methods from PBE and r²SCAN to hybrids and G₀W₀, it took 0.45 eV off the gap in the median, and up to 1.7."]}, "structure": {"cell": {"a": 11.311}, "sites": [["Cs", "8c", 0.25, 0.25, 0.25], ["Ag", "4a", 0, 0, 0], ["Bi", "4b", 0.5, 0.5, 0.5], ["Br", "24e", 0.2479, 0, 0]], "relaxed_in": "MS2", "starting_structure": "a calculated one from the Materials Project", "before_relaxation": {"space_group": "Fm-3m", "cell": {"a": 11.488}, "sites": [["Cs", "8c", 0.25, 0.25, 0.25], ["Ag", "4a", 0, 0, 0], ["Bi", "4b", 0.5, 0.5, 0.5], ["Br", "24e", 0.2492, 0, 0]]}}, "values": {"volume_Å3_per_atom": 36.17, "density_g_per_cm3": 4.88, "formation_energy_eV_per_atom": -1.173, "band_gap_eV": 1.42, "least_direct_gap_eV": 2.48, "magnetic_order": "none"}, "notes_on_the_results": {"notes": ["Relaxed Cs₂AgBiBr₆: space group Fm-3m, 10 atoms in the primitive cell, 36.17 Å³ per atom, 4.88 g/cm³", "Neighbours: Cs has 12 Br at 4.00 Å [CsBr₁₂ cuboctahedron]. Ag has 6 Br at 2.80 Å [AgBr₆ octahedron]. Bi has 6 Br at 2.85 Å [BiBr₆ octahedron]. Br has 1 Ag at 2.80 Å, 1 Bi at 2.85 Å (Ag–Br–Bi 180°) and 4 Cs at 4.00 Å.", "Formation energy: −1.173 eV per atom, from bcc Cs (space group Im-3m), fcc Ag (space group Fm-3m), rhombohedral Bi (space group R-3m) and solid Br₂ (space group Cmce).", "Magnetism: no moments survive from a start with parallel spins.", "Band gap (MS2): 1.42 eV, indirect, from X to L. The least direct gap is 2.48 eV, at a point near k = (0.73, 0.52, 0.26). Spin–orbit coupling, which is left out, may narrow or close this gap. In our tests on 266 insulators with bismuth, pooled over methods from PBE and r²SCAN to hybrids and G₀W₀, it took 0.45 eV off the gap in the median, and up to 1.7. Here k is in the reciprocal axes of the conventional cell."]}, "run_times": {"this_calculation": ["VASP, MS2 single point (10 atoms, 16 k-points, spin-polarised, light settings): 3.3 min on 4 vCPUs (AMD EPYC).", "The learned potential PET-OMat, finite-difference Hessian to precondition DFT's relaxation, 2 runs (10 atoms): 8 to 12 s each on 4 vCPUs (AMD EPYC).", "VASP, MS2 relaxation, 2 runs (10 atoms, 3 steps): 4.7 min (4×4×4 k-mesh) and 7.5 min (16 k-points) on 16 vCPUs.", "VASP, MS2 single point with band energies (10 atoms, 3×3×3 k-mesh, bands at 78 k-points): 26 min on 4 vCPUs (Intel Xeon).", "Together these used 5.2 vCPU-hours."]}}